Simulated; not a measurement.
{"material": "amorphous Sn₀.₈Ga₀.₂O₁.₉ on Si", "family": "amorphous insulators on silicon, germanium and other cubic channels", "design": {"channel": "Si", "host": "Sn", "guest": "Ga", "share": 0.2, "nitrogen": 0}, "what": "one periodic stack of amorphous Sn₀.₈Ga₀.₂O₁.₉ and Si(001), with two interfaces", "formula": "Ga8Sn32O92Si88", "method": "A stack is periodic, with two abrupt interfaces on Si(001), and has no native oxide, interlayer, hydrogen or fixed charge. The insulator has just enough extra anions to take the electrons of the faces' cut bonds. The insulator was melted and quenched between the faces by the learned potential PET-MAD, with every mass set to 25 u, under restraints that keep the channel whole, its back bonds free of anions, the anions apart and the film unpolarised. Then r²SCAN relaxed it for up to about eight steps at one k-point, with the channel's inner planes held, and lined up the two sides by the potentials at their atoms. The insulator's edges are medians over 6 cells of the glass alone, which PET-MAD quenched and r²SCAN relaxed. They are from PBE0 with 1/ε∞ of exact exchange, in one snapshot of PET-MAD's zero-point and 300 K vibrations. The channel's edges are HSE06's at r²SCAN's lattice, with the valence edge raised as spin–orbit coupling raises r²SCAN's. The code is our DFT code, but for the channel's lattice and spin–orbit shift and the glass's ε∞, which are VASP's.", "check_against_measurements": {"summary": "This method failed its check, against internal photoemission from one group on 12 channels and photoemission from seven groups on silicon. Between channels, a change in the insulator's conduction edge over the channel's valence edge was 0.68 eV off (root mean square), where 0.5 was allowed and predicting no change gives 0.70. A change of insulator was 0.69 eV off for electrons, against 0.64, and 0.87 for holes, against 0.92. Without silica, both were about twice as far off as predicting no change. Against internal photoemission, the conduction edges of insulators other than silica lay 0.5 eV too low on silicon, on average, and 0.5 eV too high on germanium. Barriers for holes were 0.7 eV too high on average, and Al₂O₃'s and HfO₂'s on silicon 0.9 to 2.3 eV too high. Nine of the alloy channels weren't compared, SiGe among them. The channel's gap, which the barrier for electrons subtracts, is unchecked, as are the density, the permittivity and the bonds.", "properties": {}}, "caveats": ["The potential feels no long-range field, and it sets where the ions near the interface end up, and so the interface's dipole. Melting eight pairs again in r²SCAN moved their mean barriers by up to 0.7 eV, and the standard errors leave that out.", "A stack has a gap if r²SCAN gives it over 0.3 eV at its one k-point. The others are averaged in, and the mean is unsound if they are the majority.", "By our own rule, a cell is partly crystallised if its cations' strongest Bragg peak is over half a perfect crystal's. Glassy ones have 0.15 to 0.4 of it, and some lie between.", "The hybrid's gaps of these glasses can miss those of real films by about 2 eV either way. Silica's is 9.9 eV against a measured 8.9 (Afanas'ev and Stesmans, 2000)."], "this_stack": {"electron_barrier_ev": null, "hole_barrier_ev": null, "r2scan_gap_at_one_k_point_ev": 0.04}, "mean_of_all_stacks": {"electron_barrier_ev": null, "hole_barrier_ev": null, "percent_with_a_gap": 10.0}, "partly_crystallised": false, "strongest_bragg_peak_of_the_cations": 0.271, "mean_atom_of_the_channel_faces": {"bonds_to_insulator_anions": 2.25, "bonds_to_insulator_cations": 0.0, "bonds_along_the_face": 0.0, "share_with_under_four_bonds": 0.0}, "largest_force_left_ev_angstrom": 0.534, "quench_ps": 14.7, "structure_from_learned_potential": {"lattice_angstrom": [[10.88, 0.0, 0.0], [0.0, 10.88, 0.0], [0.0, 0.0, 30.556]], "sites_fractional": [["Si", 0.0184, 0.0258, 0.435], ["Si", 0.2446, 0.1989, 0.465], ["Si", 0.0283, 0.5071, 0.4482], ["Si", 0.2307, 0.7181, 0.4451], ["Si", 0.5355, 0.0126, 0.4445], ["Si", 0.7434, 0.2195, 0.4489], ["Si", 0.5478, 0.5187, 0.455], ["Si", 0.7549, 0.7284, 0.4451], ["Si", 0.1335, 0.3734, 0.4007], ["Si", 0.3796, 0.1281, 0.4053], ["Si", 0.1309, 0.8692, 0.3999], ["Si", 0.3851, 0.6137, 0.406], ["Si", 0.6358, 0.3721, 0.406], ["Si", 0.8745, 0.1313, 0.3952], ["Si", 0.6395, 0.8705, 0.4005], ["Si", 0.8879, 0.6145, 0.4], ["Si", 0.0047, 0.2578, 0.3551], ["Si", 0.2556, 0.0023, 0.3576], ["Si", 0.0009, 0.7497, 0.3557], ["Si", 0.2562, 0.4996, 0.3575], ["Si", 0.5019, 0.2547, 0.3593], ["Si", 0.7514, 0.9997, 0.3544], ["Si", 0.5006, 0.7486, 0.3587], ["Si", 0.7523, 0.4969, 0.3573], ["Si", 0.125, 0.125, 0.3116], ["Si", 0.375, 0.375, 0.3116], ["Si", 0.125, 0.625, 0.3116], ["Si", 0.375, 0.875, 0.3116], ["Si", 0.625, 0.125, 0.3116], ["Si", 0.875, 0.375, 0.3116], ["Si", 0.625, 0.625, 0.3116], ["Si", 0.875, 0.875, 0.3116], ["Si", 0.0, 0.0, 0.267], ["Si", 0.25, 0.25, 0.267], ["Si", 0.0, 0.5, 0.267], ["Si", 0.25, 0.75, 0.267], ["Si", 0.5, 0.0, 0.267], ["Si", 0.75, 0.25, 0.267], ["Si", 0.5, 0.5, 0.267], ["Si", 0.75, 0.75, 0.267], ["Si", 0.125, 0.375, 0.2225], ["Si", 0.375, 0.125, 0.2225], ["Si", 0.125, 0.875, 0.2225], ["Si", 0.375, 0.625, 0.2225], ["Si", 0.625, 0.375, 0.2225], ["Si", 0.875, 0.125, 0.2225], ["Si", 0.625, 0.875, 0.2225], ["Si", 0.875, 0.625, 0.2225], ["Si", 0.0, 0.25, 0.178], ["Si", 0.25, 0.0, 0.178], ["Si", 0.0, 0.75, 0.178], ["Si", 0.25, 0.5, 0.178], ["Si", 0.5, 0.25, 0.178], ["Si", 0.75, 0.0, 0.178], ["Si", 0.5, 0.75, 0.178], ["Si", 0.75, 0.5, 0.178], ["Si", 0.125, 0.125, 0.1335], ["Si", 0.375, 0.375, 0.1335], ["Si", 0.125, 0.625, 0.1335], ["Si", 0.375, 0.875, 0.1335], ["Si", 0.625, 0.125, 0.1335], ["Si", 0.875, 0.375, 0.1335], ["Si", 0.625, 0.625, 0.1335], ["Si", 0.875, 0.875, 0.1335], ["Si", 0.9938, 0.0046, 0.0876], ["Si", 0.2532, 0.25, 0.0874], ["Si", 0.9991, 0.4992, 0.0884], ["Si", 0.2467, 0.7499, 0.0863], ["Si", 0.4974, 0.002, 0.0848], ["Si", 0.744, 0.2577, 0.0893], ["Si", 0.4872, 0.5022, 0.0857], ["Si", 0.7444, 0.7564, 0.0912], ["Si", 0.1303, 0.3768, 0.0447], ["Si", 0.3745, 0.1296, 0.0378], ["Si", 0.1037, 0.8622, 0.0459], ["Si", 0.3514, 0.6187, 0.0356], ["Si", 0.617, 0.3767, 0.0433], ["Si", 0.8764, 0.1463, 0.0443], ["Si", 0.6215, 0.8652, 0.0412], ["Si", 0.8654, 0.6318, 0.049], ["Si", 0.0292, 0.2368, 0.9987], ["Si", 0.2413, 0.0662, 0.9797], ["Si", 0.9931, 0.732, 0.9992], ["Si", 0.2062, 0.5723, 0.9732], ["Si", 0.5214, 0.2383, 0.9937], ["Si", 0.7534, 0.0615, 0.9903], ["Si", 0.5121, 0.7222, 0.9992], ["Si", 0.7267, 0.5252, 0.0053], ["Ga", 0.9524, 0.8353, 0.8028], ["O", 0.225, 0.3226, 0.4955], ["Sn", 0.1198, 0.3776, 0.8938], ["O", 0.6146, 0.6155, 0.9888], ["Sn", 0.2366, 0.5539, 0.7157], ["O", 0.2119, 0.6733, 0.9318], ["O", 0.4041, 0.7274, 0.8699], ["O", 0.8272, 0.7716, 0.4879], ["O", 0.6493, 0.7232, 0.8207], ["O", 0.3166, 0.4372, 0.7563], ["O", 0.8007, 0.2478, 0.4967], ["Sn", 0.8505, 0.9398, 0.7149], ["O", 0.3452, 0.3817, 0.5878], ["Sn", 0.5512, 0.8067, 0.5816], ["O", 0.4668, 0.2838, 0.9457], ["O", 0.058, 0.4004, 0.5762], ["O", 0.1877, 0.4897, 0.655], ["O", 0.2833, 0.9068, 0.7808], ["Sn", 0.8278, 0.0342, 0.6182], ["O", 0.4424, 0.321, 0.6786], ["O", 0.0705, 0.6038, 0.9918], ["Sn", 0.6105, 0.5055, 0.5653], ["O", 0.0275, 0.6798, 0.8174], ["O", 0.2566, 0.9211, 0.9694], ["Sn", 0.1283, 0.8486, 0.6877], ["O", 0.7873, 0.891, 0.7758], ["Ga", 0.4396, 0.2546, 0.6239], ["O", 0.7552, 0.3245, 0.8935], ["O", 0.3935, 0.1924, 0.7611], ["O", 0.1858, 0.883, 0.6252], ["O", 0.264, 0.1534, 0.838], ["O", 0.9579, 0.9601, 0.6613], ["O", 0.3946, 0.9032, 0.5754], ["O", 0.0266, 0.2262, 0.8655], ["O", 0.5718, 0.6648, 0.7448], ["O", 0.5417, 0.1938, 0.8632], ["O", 0.1452, 0.9164, 0.5389], ["O", 0.2465, 0.7332, 0.7142], ["O", 0.6418, 0.6351, 0.457], ["Ga", 0.124, 0.7908, 0.5792], ["O", 0.5258, 0.8028, 0.6467], ["O", 0.6352, 0.1183, 0.4579], ["O", 0.2834, 0.1619, 0.6024], ["O", 0.314, 0.352, 0.8736], ["Sn", 0.4307, 0.4641, 0.9166], ["O", 0.9933, 0.5278, 0.8984], ["O", 0.6044, 0.5351, 0.8716], ["O", 0.3646, 0.9813, 0.8823], ["O", 0.0369, 0.1839, 0.5448], ["Sn", 0.6684, 0.5479, 0.8005], ["O", 0.9882, 0.8215, 0.7362], ["O", 0.1253, 0.6184, 0.4606], ["O", 0.1288, 0.2091, 0.7658], ["Sn", 0.3243, 0.9348, 0.5158], ["O", 0.0525, 0.5418, 0.7359], ["O", 0.8961, 0.3231, 0.7822], ["O", 0.958, 0.7825, 0.9486], ["O", 0.8241, 0.5192, 0.836], ["Sn", 0.6429, 0.0825, 0.8297], ["O", 0.8194, 0.566, 0.7563], ["O", 0.0457, 0.9835, 0.8111], ["O", 0.715, 0.918, 0.9989], ["O", 0.0285, 0.6997, 0.6597], ["Sn", 0.3829, 0.1712, 0.8917], ["Sn", 0.2232, 0.9732, 0.8356], ["Ga", 0.3079, 0.0079, 0.6294], ["Ga", 0.0106, 0.0209, 0.5306], ["O", 0.8944, 0.9398, 0.5658], ["O", 0.6509, 0.1762, 0.7675], ["O", 0.1672, 0.8442, 0.8779], ["Sn", 0.972, 0.5016, 0.7951], ["O", 0.656, 0.5387, 0.6367], ["O", 0.5279, 0.9304, 0.719], ["Sn", 0.5788, 0.7335, 0.8827], ["O", 0.213, 0.4404, 0.9474], ["O", 0.8991, 0.4903, 0.6551], ["O", 0.5686, 0.4149, 0.7797], ["O", 0.9772, 0.6988, 0.5723], ["O", 0.1167, 0.1327, 0.4501], ["O", 0.9595, 0.4505, 0.49], ["O", 0.1018, 0.103, 0.9953], ["O", 0.4909, 0.9425, 0.4889], ["Sn", 0.7832, 0.5042, 0.9004], ["Sn", 0.9054, 0.6329, 0.7033], ["O", 0.6907, 0.7025, 0.5611], ["O", 0.7405, 0.6943, 0.9135], ["Sn", 0.9851, 0.16, 0.801], ["Ga", 0.7938, 0.2416, 0.7429], ["Sn", 0.7513, 0.3695, 0.6353], ["O", 0.2597, 0.9937, 0.6916], ["O", 0.5416, 0.4695, 0.5055], ["Sn", 0.8092, 0.8674, 0.9158], ["O", 0.4844, 0.7787, 0.9496], ["O", 0.2945, 0.7742, 0.4887], ["Sn", 0.5284, 0.2986, 0.7336], ["O", 0.8313, 0.0463, 0.9418], ["O", 0.993, 0.2785, 0.9476], ["Sn", 0.5843, 0.6551, 0.68], ["O", 0.8968, 0.1051, 0.7433], ["O", 0.8015, 0.4762, 0.9637], ["O", 0.4694, 0.6272, 0.5793], ["O", 0.1228, 0.4257, 0.8262], ["Sn", 0.3353, 0.5467, 0.6167], ["O", 0.587, 0.3318, 0.5992], ["O", 0.9466, 0.9854, 0.4786], ["O", 0.917, 0.8316, 0.8653], ["Sn", 0.2548, 0.3051, 0.7962], ["Sn", 0.8741, 0.1978, 0.9019], ["Sn", 0.0472, 0.7048, 0.8864], ["O", 0.7626, 0.756, 0.6913], ["Sn", 0.3764, 0.0157, 0.7434], ["Sn", 0.204, 0.2792, 0.5595], ["O", 0.4619, 0.0794, 0.6442], ["Sn", 0.9126, 0.3321, 0.5379], ["O", 0.6322, 0.1409, 0.9791], ["O", 0.254, 0.1537, 0.9368], ["O", 0.8247, 0.1062, 0.8437], ["Sn", 0.0404, 0.5525, 0.6154], ["O", 0.8394, 0.217, 0.6074], ["O", 0.7083, 0.3181, 0.6983], ["Ga", 0.5805, 0.9679, 0.6599], ["O", 0.4113, 0.5777, 0.6752], ["O", 0.2919, 0.1116, 0.5069], ["O", 0.7914, 0.444, 0.5706], ["O", 0.1976, 0.6366, 0.5864], ["Ga", 0.8429, 0.7744, 0.5464], ["O", 0.6553, 0.9152, 0.8829], ["O", 0.5249, 0.9657, 0.8021], ["O", 0.7297, 0.0381, 0.6773], ["Sn", 0.609, 0.8319, 0.7698], ["O", 0.6619, 0.9527, 0.6014], ["Sn", 0.3218, 0.8257, 0.9178]]}, "structure_after_r2scan": {"lattice_angstrom": [[10.88, 0.0, 0.0], [0.0, 10.88, 0.0], [0.0, 0.0, 30.556]], "sites_fractional": [["Si", 0.0186, 0.0277, 0.4349], ["Si", 0.2455, 0.1962, 0.4643], ["Si", 0.0271, 0.5113, 0.4504], ["Si", 0.2332, 0.718, 0.4475], ["Si", 0.5325, 0.0198, 0.4426], ["Si", 0.7441, 0.2204, 0.4485], ["Si", 0.5503, 0.52, 0.455], ["Si", 0.7529, 0.7325, 0.4461], ["Si", 0.1196, 0.3858, 0.3974], ["Si", 0.3776, 0.1335, 0.4032], ["Si", 0.1333, 0.8694, 0.4021], ["Si", 0.3858, 0.6139, 0.4076], ["Si", 0.6387, 0.3746, 0.4066], ["Si", 0.8726, 0.1296, 0.3952], ["Si", 0.6369, 0.8722, 0.4003], ["Si", 0.8877, 0.6177, 0.4005], ["Si", 0.0012, 0.2546, 0.3547], ["Si", 0.2544, 0.0017, 0.3578], ["Si", 0.0034, 0.7517, 0.3565], ["Si", 0.2589, 0.5025, 0.3575], ["Si", 0.5049, 0.2584, 0.359], ["Si", 0.7505, 0.9989, 0.3541], ["Si", 0.4999, 0.7476, 0.3588], ["Si", 0.7537, 0.4983, 0.3574], ["Si", 0.125, 0.125, 0.3116], ["Si", 0.375, 0.375, 0.3116], ["Si", 0.125, 0.625, 0.3116], ["Si", 0.375, 0.875, 0.3116], ["Si", 0.625, 0.125, 0.3116], ["Si", 0.875, 0.375, 0.3116], ["Si", 0.625, 0.625, 0.3116], ["Si", 0.875, 0.875, 0.3116], ["Si", 0.0, 0.0, 0.267], ["Si", 0.25, 0.25, 0.267], ["Si", 0.0, 0.5, 0.267], ["Si", 0.25, 0.75, 0.267], ["Si", 0.5, 0.0, 0.267], ["Si", 0.75, 0.25, 0.267], ["Si", 0.5, 0.5, 0.267], ["Si", 0.75, 0.75, 0.267], ["Si", 0.125, 0.375, 0.2225], ["Si", 0.375, 0.125, 0.2225], ["Si", 0.125, 0.875, 0.2225], ["Si", 0.375, 0.625, 0.2225], ["Si", 0.625, 0.375, 0.2225], ["Si", 0.875, 0.125, 0.2225], ["Si", 0.625, 0.875, 0.2225], ["Si", 0.875, 0.625, 0.2225], ["Si", 0.0, 0.25, 0.178], ["Si", 0.25, 0.0, 0.178], ["Si", 0.0, 0.75, 0.178], ["Si", 0.25, 0.5, 0.178], ["Si", 0.5, 0.25, 0.178], ["Si", 0.75, 0.0, 0.178], ["Si", 0.5, 0.75, 0.178], ["Si", 0.75, 0.5, 0.178], ["Si", 0.125, 0.125, 0.1335], ["Si", 0.375, 0.375, 0.1335], ["Si", 0.125, 0.625, 0.1335], ["Si", 0.375, 0.875, 0.1335], ["Si", 0.625, 0.125, 0.1335], ["Si", 0.875, 0.375, 0.1335], ["Si", 0.625, 0.625, 0.1335], ["Si", 0.875, 0.875, 0.1335], ["Si", 0.9936, 0.0046, 0.0893], ["Si", 0.2523, 0.2509, 0.0874], ["Si", 0.9996, 0.4996, 0.0878], ["Si", 0.2469, 0.7545, 0.0878], ["Si", 0.4993, 0.0019, 0.0857], ["Si", 0.7436, 0.2579, 0.0902], ["Si", 0.4867, 0.5039, 0.0864], ["Si", 0.7465, 0.7537, 0.091], ["Si", 0.1254, 0.3733, 0.0437], ["Si", 0.3773, 0.1296, 0.04], ["Si", 0.1018, 0.8647, 0.0476], ["Si", 0.353, 0.6283, 0.0385], ["Si", 0.6186, 0.3789, 0.0451], ["Si", 0.8728, 0.1386, 0.0473], ["Si", 0.6225, 0.8661, 0.0429], ["Si", 0.8663, 0.6288, 0.0475], ["Si", 0.0242, 0.2208, 0.0014], ["Si", 0.249, 0.0678, 0.9808], ["Si", 0.9953, 0.7353, 0.9995], ["Si", 0.2189, 0.5912, 0.9753], ["Si", 0.5258, 0.2364, 0.998], ["Si", 0.7564, 0.0572, 0.9903], ["Si", 0.5136, 0.7258, 0.001], ["Si", 0.7261, 0.5218, 0.0041], ["Ga", 0.9492, 0.8284, 0.8], ["O", 0.2271, 0.3241, 0.4919], ["Sn", 0.1396, 0.374, 0.8955], ["O", 0.6179, 0.621, 0.9927], ["Sn", 0.2406, 0.562, 0.712], ["O", 0.2156, 0.6881, 0.9334], ["O", 0.4088, 0.7323, 0.8701], ["O", 0.8253, 0.7764, 0.4887], ["O", 0.6419, 0.7235, 0.8198], ["O", 0.3165, 0.4327, 0.7489], ["O", 0.8019, 0.2466, 0.4962], ["Sn", 0.844, 0.9291, 0.7129], ["O", 0.3474, 0.3776, 0.5837], ["Sn", 0.5603, 0.817, 0.5688], ["O", 0.4725, 0.2831, 0.951], ["O", 0.0635, 0.3942, 0.5742], ["O", 0.1927, 0.4881, 0.6528], ["O", 0.3001, 0.9226, 0.7791], ["Sn", 0.8273, 0.0342, 0.6172], ["O", 0.4406, 0.3373, 0.6729], ["O", 0.0789, 0.611, 0.9931], ["Sn", 0.6195, 0.5067, 0.5646], ["O", 0.0297, 0.6799, 0.8152], ["O", 0.2664, 0.9241, 0.9694], ["Sn", 0.1158, 0.8489, 0.6819], ["O", 0.7872, 0.8769, 0.7735], ["Ga", 0.4397, 0.2544, 0.621], ["O", 0.7896, 0.3248, 0.885], ["O", 0.3913, 0.1968, 0.753], ["O", 0.1719, 0.8821, 0.6202], ["O", 0.2771, 0.1683, 0.8343], ["O", 0.9568, 0.9619, 0.6613], ["O", 0.3799, 0.9263, 0.5778], ["O", 0.0351, 0.1751, 0.8614], ["O", 0.5785, 0.6756, 0.7411], ["O", 0.5551, 0.1918, 0.8712], ["O", 0.1397, 0.9069, 0.5331], ["O", 0.2382, 0.7416, 0.7112], ["O", 0.6398, 0.6403, 0.458], ["Ga", 0.1299, 0.7817, 0.5741], ["O", 0.5393, 0.8077, 0.6389], ["O", 0.6329, 0.1223, 0.4573], ["O", 0.2795, 0.1661, 0.602], ["O", 0.3432, 0.3603, 0.8793], ["Sn", 0.4408, 0.4617, 0.9245], ["O", 0.9842, 0.5584, 0.9018], ["O", 0.6196, 0.5313, 0.8674], ["O", 0.3587, 0.993, 0.8811], ["O", 0.0392, 0.1781, 0.5431], ["Sn", 0.6745, 0.5515, 0.7984], ["O", 0.9844, 0.8126, 0.732], ["O", 0.1254, 0.62, 0.463], ["O", 0.1277, 0.1812, 0.7625], ["Sn", 0.3227, 0.9352, 0.5171], ["O", 0.0564, 0.5416, 0.7321], ["O", 0.9027, 0.3153, 0.7784], ["O", 0.9589, 0.7972, 0.9519], ["O", 0.834, 0.5215, 0.8319], ["Sn", 0.6397, 0.1094, 0.8248], ["O", 0.8218, 0.5582, 0.7521], ["O", 0.0484, 0.9697, 0.8049], ["O", 0.7189, 0.915, 0.0021], ["O", 0.0269, 0.694, 0.6555], ["Sn", 0.3849, 0.1805, 0.8914], ["Sn", 0.2234, 0.9862, 0.8319], ["Ga", 0.3003, 0.0072, 0.6247], ["Ga", 0.0067, 0.0136, 0.531], ["O", 0.8981, 0.9286, 0.5673], ["O", 0.645, 0.1958, 0.7659], ["O", 0.1734, 0.85, 0.8747], ["Sn", 0.9776, 0.4964, 0.791], ["O", 0.6579, 0.5311, 0.6395], ["O", 0.5239, 0.9312, 0.7175], ["Sn", 0.5827, 0.719, 0.8838], ["O", 0.2539, 0.46, 0.9555], ["O", 0.906, 0.4819, 0.6524], ["O", 0.5627, 0.4312, 0.7748], ["O", 0.9875, 0.6851, 0.5675], ["O", 0.1163, 0.1401, 0.4461], ["O", 0.9601, 0.4486, 0.4911], ["O", 0.1096, 0.095, 0.9991], ["O", 0.479, 0.9541, 0.4853], ["Sn", 0.7988, 0.5039, 0.8978], ["Sn", 0.9061, 0.627, 0.6994], ["O", 0.7096, 0.6794, 0.5658], ["O", 0.7446, 0.6832, 0.9163], ["Sn", 0.9788, 0.1456, 0.7987], ["Ga", 0.7937, 0.2406, 0.7399], ["Sn", 0.7541, 0.367, 0.6337], ["O", 0.2424, 0.9957, 0.6859], ["O", 0.55, 0.4659, 0.5046], ["Sn", 0.8068, 0.8579, 0.9168], ["O", 0.4811, 0.7767, 0.9521], ["O", 0.3009, 0.7701, 0.4907], ["Sn", 0.5227, 0.3151, 0.7287], ["O", 0.8254, 0.0396, 0.9412], ["O", 0.9685, 0.2495, 0.954], ["Sn", 0.5876, 0.6653, 0.6756], ["O", 0.883, 0.0955, 0.7432], ["O", 0.7803, 0.4593, 0.9611], ["O", 0.4772, 0.6153, 0.5798], ["O", 0.1287, 0.4178, 0.8178], ["Sn", 0.3437, 0.54, 0.6148], ["O", 0.5911, 0.3288, 0.5975], ["O", 0.9422, 0.995, 0.478], ["O", 0.9155, 0.836, 0.865], ["Sn", 0.2443, 0.299, 0.7859], ["Sn", 0.8876, 0.1848, 0.8991], ["Sn", 0.0507, 0.7153, 0.8829], ["O", 0.7692, 0.7535, 0.6862], ["Sn", 0.3678, 0.0229, 0.7323], ["Sn", 0.2073, 0.2757, 0.556], ["O", 0.4518, 0.084, 0.6496], ["Sn", 0.9147, 0.3246, 0.5383], ["O", 0.6336, 0.137, 0.9837], ["O", 0.2602, 0.1587, 0.9391], ["O", 0.8158, 0.0991, 0.8408], ["Sn", 0.0473, 0.547, 0.6127], ["O", 0.8478, 0.2162, 0.6068], ["O", 0.708, 0.3142, 0.6954], ["Ga", 0.5778, 0.9706, 0.6551], ["O", 0.4101, 0.5917, 0.6737], ["O", 0.2826, 0.1121, 0.5075], ["O", 0.7971, 0.4368, 0.5701], ["O", 0.2062, 0.6324, 0.585], ["Ga", 0.8474, 0.7599, 0.5471], ["O", 0.6463, 0.8966, 0.8917], ["O", 0.537, 0.9742, 0.8054], ["O", 0.7274, 0.032, 0.6769], ["Sn", 0.6012, 0.8381, 0.7709], ["O", 0.6607, 0.9785, 0.5984], ["Sn", 0.328, 0.8337, 0.9161]]}, "definitions": "The barrier for holes is the channel's valence edge less the insulator's, and that for electrons is the insulator's conduction edge less the channel's. By our own rule, the glass's valence edge passes over one filled level for every 20 anions, which in oxides usually puts it 0.2 to 0.7 eV under the highest, and with nitrogen can put it further. Its conduction edge passes over up to as many empty levels that are spread over fewer than ten atoms.", "notes_on_the_results": {"why_null": "Most of this design's stacks have no gap, so charge can cross their interfaces and pin the line-up. The mean barriers are left null, as are those of each stack with no gap."}, "run_times": ["r²SCAN and HSE06 on the channel's crystal in our DFT code (8 atoms): 26 s on 16 vCPUs (Intel Xeon).", "melt, quench and vibrations of the glass with PET-MAD, 6 runs (116 atoms): 1,945 to 2,359 s each on 4 vCPUs (AMD EPYC, Intel Xeon).", "r²SCAN relaxation of the glass in our DFT code, 6 runs (116 atoms): 123 to 520 s each on 16 vCPUs (AMD EPYC, Intel Xeon).", "levels of the glass in our DFT code, once with HSE06 and twice with dielectric-dependent PBE0, 6 runs (116 atoms): 634 to 884 s each on 16 vCPUs (Intel Xeon).", "melt and quench of the insulator on the channel with PET-MAD, 10 runs (220 atoms): 538 to 1,325 s each on 16 vCPUs (AMD EPYC, Intel Xeon).", "r²SCAN relaxation of the stack in our DFT code, 10 runs (220 atoms): 168 to 355 s each on 16 vCPUs (AMD EPYC, Intel Xeon)."]}